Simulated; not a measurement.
{"formula": "ZnMn2O4", "space_group": "I4_1/amd", "property": "relaxed structure and ground state", "method": {"name": "revPBE", "program": "dft", "in_general": "The crystal is relaxed with density functional theory in a plane-wave PAW code, using revPBE, a GGA functional, with spin. DFT starts from a learned potential's guess (PET-MAD or PET-OMat) where that lies near the starting structure, and from the starting structure too where the guess goes far. A few collinear magnetic orders are tried wherever a moment survives, and the relaxation keeps the starting symmetry unless such an order lowers it. All this is at 0 K, for perfectly ordered crystals, without zero-point energy, spin–orbit coupling, a Hubbard U or long-range dispersion forces."}, "structure": {"origin_choice": 2, "cell": {"a": 5.763, "c": 9.632}, "sites": [["Zn", "4a", 0, 0.75, 0.125], ["Mn", "8d", 0, 0, 0.5], ["O", "16h", 0, 0.0259, 0.253]], "relaxed_in": "revPBE", "starting_structure": "a measured one from the Crystallography Open Database", "before_relaxation": {"space_group": "I4_1/amd", "origin_choice": 2, "cell": {"a": 5.722, "c": 9.236}, "sites": [["Zn", "4a", 0, 0.75, 0.125], ["Mn", "8d", 0, 0, 0.5], ["O", "16h", 0, 0.023, 0.261]]}}, "values": {"volume_Å3_per_atom": 11.42, "density_g_per_cm3": 4.97, "formation_energy_eV_per_atom": -1.517, "band_gap_eV": 1.04, "least_direct_gap_eV": 1.14, "magnetic_order": "antiferromagnetic", "net_spin_moment_μB_per_formula_unit": 0.0, "largest_atomic_spin_moment_μB": 3.14}, "measured": ["Measured at an unlisted temperature: a = 5.722 Å and c = 9.236 Å (Annales de Chimie, page 301, 1972; COD 9012842). The relaxed volume is 5.8% larger. In the measured cell, the relaxed fractional coordinates put every atom within 0.08 Å of its measured place."], "notes_on_the_results": {"notes": ["Relaxed ZnMn₂O₄: space group I4_1/amd, 14 atoms in the primitive cell, 11.42 Å³ per atom, 4.97 g/cm³", "Neighbours: Zn has 4 O at 2.01 Å [ZnO₄ tetrahedron, angles 104 to 112°]. Mn has 6 O (4 at 1.94 and 2 at 2.38 Å) [MnO₆ octahedron, uneven bonds, angles 84 to 96°]. O has 3 Mn (2 at 1.94 and 1 at 2.38 Å) and 1 Zn at 2.01 Å. The shortest Mn–Mn distance is 2.88 Å, Zn–Mn 3.44 Å and Zn–Zn 3.76 Å.", "Formation energy: −1.517 eV per atom, from hcp Zn (space group P6_3/mmc), α-Mn (space group I-43m, taken as ferrimagnetic, unlike the real metal) and O₂ molecules.", "Magnetism: antiferromagnetic, with no net moment. Spins are opposed in all of the Mn–Mn pairs at 2.88 Å and in half at 3.15 Å. The spins form alternating (110) layers, 2.0 Å apart. The moments within atomic spheres, whose radii are about 0.4 of each atom's shortest bond and so grow with it, are Mn ±3.14, O ±0.04 μB.", "This is the lowest state found from eight collinear starts. On the structure relaxed from parallel spins, rougher runs with fewer k-points give the states these energies in meV per Mn, by the share of Mn–Mn pairs that are opposed: this order (all at 2.89 Å, half at 3.17 Å and all at 5.63 Å), −90; all at 2.89 Å, half at 3.17 Å and none at 5.63 Å, −88; half at 2.89 Å, 3/4 at 3.17 Å and half at 5.63 Å, −67; half at 2.89 Å, half at 3.17 Å and half at 5.63 Å, −55; parallel, 0. With each relaxed and with the full k-points, this state lies 93 meV per Mn below parallel spins. The list leaves out further states, from −49 up.", "This order strains the crystal by up to 0.5%, which is averaged out in the structure above.", "Band gap (revPBE): 1.04 eV, indirect, from the zone-boundary point k = (0.5, 0.5, 0) to a point near k = (0.49, 0.49, 0.5). The least direct gap is 1.14 eV, at a point near k = (0.5, 0.5, 0.29). Here k is in the reciprocal axes of the conventional cell."]}, "run_times": {"this_calculation": ["revPBE single point, 13 runs (spin-polarised): from 7 s (14 atoms, 72 k-points, light settings) to 26 s (28 atoms, 54 k-points, light settings) on 4 vCPUs, summing to 2.9 min.", "revPBE single point (14 atoms, 245 k-points, spin-polarised): 11 s on 16 vCPUs (Intel Xeon).", "revPBE relaxation (14 atoms, 5×5×5 k-mesh, spin-polarised, 7 steps): 26 s on 4 vCPUs (Intel Xeon).", "revPBE relaxation (14 atoms, 75 k-points, spin-polarised, 5 steps): 8 s on 16 vCPUs (Intel Xeon).", "revPBE single point with band energies, 3 runs (14 atoms, 245 k-points, spin-polarised): from 6 s (bands at 44 k-points) to 9 s (bands at 137 k-points) on 16 vCPUs (AMD EPYC), summing to 21 s.", "Together these used 24 vCPU-minutes."]}}